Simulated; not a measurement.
{"formula": "CsPu2F6", "space_group": "C2/m", "property": "band gap", "method": {"name": "HSE06, without phonons or spin–orbit coupling", "program": "dft", "known_error": "We have no test on such magnets, and in our tests on four magnetic dioxides of actinides HSE06 missed the measured gap by 0.3 eV on average."}, "notes": ["The least direct gap is taken within one spin.", "HSE06 with spin–orbit coupling isn't set up here for magnets.", "Spin–orbit coupling, which is left out, splits a partly filled f shell, and may change this gap markedly.", "Coordinates of k are in the reciprocal axes of the conventional cell.", "The remaining notes are on the crystal's structure and ground state.", "A partly filled 5f shell has several states in r²SCAN, and a calculation can end in one that is up to 0.1 eV per atom above the lowest, with another gap and another ranking of the magnetic orders. In our tests, r²SCAN's volumes for metals with moments on plutonium ran from 6% too small to 10% too large. An order of the 5f electrons can distort a crystal far more here than it really does: in our tests it strained a cubic one by 3.5%.", "The ground state's moments on plutonium are the spins alone, without the orbital moments that spin–orbit coupling brings. The real moments on plutonium, and their order, may be quite different, and in many such metals they vanish.", "DFT can miss strong correlation in the 5f bands of plutonium, so the real states at the Fermi level may be quite different.", "Without a U, r²SCAN can turn an insulating oxide or halide with moments into a metal.", "r²SCAN can give a metal moments that are too large, or that the real one lacks, and can choose the wrong order."], "caution": "The crystal's structure or ground state is in some doubt; see the notes after the results.", "structure": {"cell": {"a": 6.594, "b": 11.454, "c": 5.67, "beta": 92.3}, "sites": [["Cs", "2a", 0, 0, 0], ["Pu", "4h", 0, 0.335, 0.5], ["F", "4i", 0.3471, 0, 0.6677], ["F", "8j", 0.1928, 0.2029, 0.2804]], "relaxed_in": "r²SCAN", "starting_structure": "a calculated one from the Alexandria database"}, "values": {"band_gap_eV": 0.25, "gap_type": "between opposite spins", "valence_top_at": "zone-boundary point k = (0, 1, 0.5)", "conduction_bottom_at": "Γ", "least_direct_gap_eV": 0.47, "least_direct_gap_at": "zone-boundary point k = (0, 1, 0.5)", "band_gap_with_spin_orbit_eV": null}, "ground_state": {"method": "r²SCAN", "program": "dft", "energy_above_hull_meV_per_atom": 142, "band_gap_eV": 0.0, "band_gap_with_spin_orbit_eV": 0.0, "magnetic_order": "ferromagnetic", "kind_of_order_is_decided_in_this_method": false}, "notes_on_the_results": {"notes": ["The valence top is in the majority spin, and the conduction bottom in the other.", "The remaining notes are on the crystal's structure and ground state.", "The crystal's relaxation began in space group P-31m with 9 atoms in the primitive cell, and didn't keep that symmetry.", "The magnetic order is undecided, since the lowest states are too close to rank with confidence.", "Spin–orbit coupling takes the ground state's density of states at the Fermi level from 0.18 to 0.34 per eV per atom."]}, "run_times": {"this_property": ["HSE06 single point with band energies, 3 runs (9 atoms, 80 k-points, spin-polarised): from 5.2 min (bands at 5 k-points) to 9.9 min (bands at 4 k-points) on 16 vCPUs (Intel Xeon), summing to 22 min.", "PBEsol+U single point, 2 runs (9 atoms, 12 k-points, spin-polarised): 6 to 8 s each on 4 vCPUs (AMD EPYC).", "PBEsol+U search for the lowest filling of the orbitals (9 atoms, 12 k-points, spin-polarised, light settings): 19 s on 4 vCPUs (AMD EPYC).", "Together these used 5.8 vCPU-hours."]}}